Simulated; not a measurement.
{"formula": "K2OsCl4F2", "space_group": "I4/mmm", "property": "refractive index and optical absorption", "method": {"name": "r²SCAN+rVV10 by independent particles, moved to HSE06's gap, without excitons, local fields, phonons or spin–orbit coupling", "program": "dft", "known_error": "We have no test on magnets, and in our tests on 54 other crystals with direct gaps over 1.2 eV, it missed the refractive index measured below the gap by 3% on average."}, "notes": ["Spin–orbit coupling, which is left out, may change the gap and this spectrum.", "The onsets share the error of HSE06's gap. In our one test on a magnet of a 4d or 5d metal HSE06's gap was about 2 eV wider than the measured one, and in 44 magnetic insulators of 3d metals it missed by 0.7 eV on average.", "The remaining notes are on the crystal's structure and ground state.", "Without a U, the gap in r²SCAN+rVV10 of a compound with moments on an open d shell can be several times too narrow.", "With spin–orbit coupling a gap in r²SCAN+rVV10 is usually too narrow, so it needn't be nearer the real one than the gap without.", "The magnetic orders were compared without spin–orbit coupling, which is strong on Os, and can change which is lowest.", "r²SCAN+rVV10 can choose the wrong magnetic order, or give one to a crystal that really has none."], "caution": "Some of these results are doubtful; see the notes after them.", "values": {"refractive_index_at_long_wavelengths": 1.76, "electronic_permittivity": 3.11, "refractive_index_at_589_nm": 1.8, "refractive_index_at_589_nm_by_polarisation": {"across c": 1.84, "along c": 1.72}, "birefringence_at_long_wavelengths": 0.111, "birefringence_at_589_nm": 0.12, "abbe_number": null, "onset_of_direct_absorption_at_1_per_μm_eV": 3.21, "onset_above_band_gap_eV": 0.99, "onset_of_direct_absorption_at_10_per_μm_eV": 3.28, "direct_absorption_at_589_nm_per_μm": 0, "efficiency_of_an_ideal_solar_cell_0.5_μm_thick_by_direct_absorption_percent": 1.1}, "structure": {"cell": {"a": 6.906, "c": 8.479}, "sites": [["K", "4d", 0, 0.5, 0.25], ["Os", "2a", 0, 0, 0], ["Cl", "8h", 0.241, 0.241, 0], ["F", "4e", 0, 0, 0.2244]], "relaxed_in": "r²SCAN+rVV10", "starting_structure": "a calculated one, made by putting other elements into a structure from the Materials Project or the Crystallography Open Database and relaxing it with the learned potential PET-OMat"}, "ground_state": {"method": "r²SCAN+rVV10", "program": "dft", "energy_above_hull_meV_per_atom": 1, "magnetic_order": "antiferromagnetic"}, "notes_on_the_results": {"notes": ["Every transition is moved up by 1.27 eV, which makes the least direct gap 2.27 eV, as in HSE06. The band gap in HSE06 is 2.22 eV, and without phonons nothing is absorbed between the two.", "The transition across r²SCAN+rVV10's least direct gap is forbidden or nearly so: its Kane energy 2|p|²/m is under 0.01 eV. No transition at that point up to 3.0 eV higher has a mean Kane energy of 1 eV.", "Direct absorption that is under 1 per μm, but can still matter in a thick piece, begins at the least direct gap of 2.27 eV.", "The polarisations' onsets lie close together: their spread, from where one reaches 1 per μm to where all do, is 0.03 eV.", "Up to 9 eV, the mean ε₂, smoothed by 0.1 eV, has peaks of 0.69 at 3.3 eV, 1.8 at 5.2 eV, 4.5 at 7.1 eV and 2.4 at 8.3 eV.", "The mean index rises by 0.0335 from 656 to 486 nm, for an Abbe number of 23.9, which doesn't count, since the crystal absorbs at or near those wavelengths.", "Sunlight (AM1.5G) offers 10.2 mA/cm² above the band gap of 2.22 eV, of which a film 500 nm thick on a mirror, with no reflection at its front, absorbs 0.6. With only the radiative loss of a perfect absorber with that gap, a film's efficiency would be 1.1%. That is as uncertain as the absorption near the edge.", "The shift exceeds the gap that it corrects, so the strength of the absorption near the edge is uncertain. Where that absorption is strong, the index is uncertain too, even at long wavelengths. In a magnet one shift for all transitions is crude, and those within an ion's own shell, which colour many such crystals, are missing. If p, d or f levels of Os form a band edge, spin–orbit coupling mixes them, which can brighten a weak or forbidden transition, though not one that parity forbids.", "The remaining notes are on the crystal's structure and ground state.", "By the formula's charges, its Os has four 5d electrons, and in an octahedron spin–orbit coupling usually leaves such an ion with no moment (J = 0). So the real crystal may well have no moments on Os, and no order of them. In our tests K₂OsBr₆ and Ba₂YIrO₆ kept their moments even with the coupling, though both are really non-magnetic (Warzanowski et al., doi:10.1103/PhysRevB.108.125120, 2023; and Hammerath et al., arXiv:1707.06027, 2017)."]}, "run_times": {"this_property": ["HSE06 single point with band energies (18 atoms, 3×3×3 k-mesh, bands at 5 k-points, spin-polarised): 59 s on 16 vCPUs (Intel Xeon).", "r²SCAN+rVV10 single point with independent-particle optics (18 atoms, 96 k-points, 48-point k-mesh for the optics, 162 bands, k·p interpolation between the k-points, spin-polarised): 59 s on 16 vCPUs (Intel Xeon).", "r²SCAN+rVV10 single point with independent-particle optics (18 atoms, 96 k-points, 1 k-point for the optics, 37 empty bands, spin-polarised): 62 s on 16 vCPUs (Intel Xeon).", "Together these used 48 vCPU-minutes."]}}